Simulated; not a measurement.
{"subject": "Segregation of H as an interstitial to the (112)[1-10] symmetric tilt boundary of CuAl2 (θ phase)", "series": ["Guests as interstitials at the (112)[1-10] symmetric tilt boundary of CuAl2 (θ phase), in which the guest changes", "H as an interstitial at the grain boundaries of CuAl2 (θ phase), in which the boundary changes"], "method": "Plane-wave PAW r²SCAN, at a cutoff of 510 eV, with no spin–orbit coupling, zero-point energy or entropy. The periodic cell has 138 sites and one guest for every 0.83 nm² of the boundary, 9.8 Å from its images. Its size is fixed, and its second boundary, whose atoms are held, is 12.1 Å away. The learned potential PET-MAD proposed forms at the boundary from 66 starts. r²SCAN relaxed 12 of those forms, mostly the likeliest to be lowest. The perfect crystal, in a cell of 96 sites, was searched likewise. The potential also started the guest on the host's sites, with that atom pushed into a hole or onto the face, and in further holes. Forms that DFT found lower from those are included. Throughout, the perfect crystal included, the guest is an added atom. It may prefer another sort of site, which isn't compared here. A guest beside a vacancy wasn't tried, and a large one may lie lower there. Relaxations ran to 0.015 eV/Å, looser than the program's default, on 6 k-points with a Gaussian smearing of 0.25 eV. Each energy is a single point on 31 k-points, at a smearing of 0.15 eV, with a search for lower electronic states, extrapolated to no smearing. In those the program solves a few k-points and interpolates to the rest, which isn't its default, and the search's trials take a coarser mesh. The other cells' meshes are about as dense. The other methods are such single points on r²SCAN's lowest structures, scaled to their own volume of CuAl2: PBEsol (480 eV, lengths × 1.0011) and RPBE (480 eV, lengths × 1.0199). Neighbours are an element's atoms up to 1.25 times as far as its nearest. A Bader charge is left out where the program warned that the basins are ill-defined. A segregation energy is a form's energy less that of the guest's lowest form in the perfect crystal, so a negative one means that the boundary binds it. Whether the guest would dissolve or precipitate isn't tested.", "known_errors": "In our tests on 6 cases in conducting compounds, twice the area moved the lowest segregation energy by 0.03 eV on average (3% of the mean size, and at most 0.05 eV), and the change in the work of separation by 0.02 eV on average (2% of the mean size, and at most 0.03 eV). Harder searches on other potentials found a form over 0.05 eV lower, in the bulk or at the boundary, in 1 of 20 random cases, and on the faces in 1 of 20. The wider cells were of NiAl, RuAl and TiN, the searches were in those, ZrN and TaN, and neither had a silicide or an antisite. An added guest in a conducting compound has many forms. ", "lab_check": "Too few measurements could be compared to pass or fail our segregation energies in conducting compounds. Against the only one, a loosely measured free energy in NiAl, r²SCAN bound the guest too strongly, by 438% of the measured size.", "clean_boundary": {"method": "r²SCAN", "crystal": "θ phase", "disorientation_deg": 59.03, "energy_J_m2": 0.232, "excess_volume_A": 0.06, "work_of_separation_J_m2": 2.27, "roomiest_hole_radius_A": 2.33, "roomiest_hole_radius_in_the_bulk_A": 1.85, "repeat_in_coincidence_cells": 2, "found_by": "A search of 14,672 trials on interatomic potentials, ranked by the learned PET-MAD, varied the grains' slide, the boundary's number of atoms and its repeat, at the crystal's composition. r²SCAN relaxed the lowest candidates, and this is the lowest of those that ended soundly, or the simplest that ties with it."}, "in_the_perfect_crystal": [{"form": "interstitial", "r²SCAN": {"nearest_site_of_the_clean_cell_A": 1.35, "guest_to_neighbours_A": {"Al": [1.64, 1.64]}, "guest_Voronoi_volume_A3": 11.4, "largest_move_of_the_host_A": 0.28, "guest_Bader_charge_e": -0.94}}, {"form": "interstitial", "r²SCAN": {"nearest_site_of_the_clean_cell_A": 1.49, "guest_to_neighbours_A": {"Cu": [1.65], "Al": [1.74, 1.75]}, "guest_Voronoi_volume_A3": 9.3, "largest_move_of_the_host_A": 0.25, "above_the_lowest_eV": 0.48}}], "at_the_boundary": [{"form": "interstitial, 3.5 Å from the plane", "such_places_per_nm2": 1.21, "r²SCAN": {"nearest_site_of_the_clean_cell_A": 1.5, "guest_to_neighbours_A": {"Al": [1.68, 1.69]}, "guest_Voronoi_volume_A3": 11.5, "largest_move_of_the_host_A": 0.23, "segregation_energy_eV": -0.12}}, {"form": "interstitial, 3.1 Å from the plane", "such_places_per_nm2": 1.21, "r²SCAN": {"nearest_site_of_the_clean_cell_A": 1.53, "guest_to_neighbours_A": {"Al": [1.7, 1.7]}, "guest_Voronoi_volume_A3": 11.1, "largest_move_of_the_host_A": 0.23, "segregation_energy_eV": -0.06}}, {"form": "interstitial, 1.6 Å from the plane", "such_places_per_nm2": 1.21, "r²SCAN": {"nearest_site_of_the_clean_cell_A": 1.54, "guest_to_neighbours_A": {"Al": [1.8, 1.81, 1.85]}, "guest_Voronoi_volume_A3": 11.8, "largest_move_of_the_host_A": 0.32, "segregation_energy_eV": -0.06}}, {"form": "interstitial, 3.2 Å from the plane", "such_places_per_nm2": 1.21, "r²SCAN": {"nearest_site_of_the_clean_cell_A": 1.5, "guest_to_neighbours_A": {"Al": [1.68, 1.69]}, "guest_Voronoi_volume_A3": 11.3, "largest_move_of_the_host_A": 0.36, "guest_Bader_charge_e": -0.97, "segregation_energy_eV": -0.05}}, {"form": "interstitial, 1.4 Å from the plane", "such_places_per_nm2": 1.21, "r²SCAN": {"nearest_site_of_the_clean_cell_A": 1.49, "guest_to_neighbours_A": {"Al": [1.8, 1.81, 1.86]}, "guest_Voronoi_volume_A3": 11.7, "largest_move_of_the_host_A": 0.44, "segregation_energy_eV": -0.01}}, {"form": "interstitial, 1.5 Å from the plane", "such_places_per_nm2": 1.21, "r²SCAN": {"nearest_site_of_the_clean_cell_A": 1.52, "guest_to_neighbours_A": {"Al": [1.79, 1.82, 1.91], "Cu": [2.4]}, "guest_Voronoi_volume_A3": 11.5, "largest_move_of_the_host_A": 0.48, "guest_Bader_charge_e": -0.98, "segregation_energy_eV": 0.06}}], "lowest_form": {"segregation_energy_eV": {"r²SCAN": -0.12, "PBEsol": -0.1, "RPBE": -0.05}, "agreement": "In r²SCAN and PBEsol the boundary binds the guest. In RPBE the value is within 0.05 eV of zero. They span 0.07 eV, or 58% of the largest."}, "cohesion": {"method": "The cell is parted at the weakest cut that was found for the clean boundary (others may be as weak) by 13 Å of vacuum, with a dipole correction, and relaxed. The change in the work of separation is the guest's energy on the faces less that in its lowest form at the boundary (Rice and Wang's measure), so a positive one strengthens it and a negative one embrittles it. This is ideal brittle parting, with no plasticity, and it matters only as far as the guest gathers there. r²SCAN relaxed 7 of the potential's forms on the faces.", "lab_check": "Too few measurements could be compared to pass or fail our changes to cohesion in conducting compounds. r²SCAN had the right sign for 0 of 2 guests that mechanical tests find to strengthen NiAl's boundaries, or for 2 of 2 with the guest left where the cut finds it. No other compound was checked.", "doubts": ["Some of these results are doubtful; see the notes after them."], "with_the_guest_in_its_lowest_form_on_or_just_under_either_face": {"form": "added, 1.2 Å beyond the outermost plane of a face", "r²SCAN": {"guest_to_neighbours_A": {"Al": [1.58]}, "largest_move_of_the_host_A": 0.14, "change_in_work_function_eV": 0.06, "segregation_energy_eV": -0.95}, "change_in_work_of_separation_eV_per_guest": {"r²SCAN": -0.83, "PBEsol": -0.7, "RPBE": -0.8}, "at_this_coverage": {"r²SCAN": {"J_m2": -0.16, "percent_of_the_clean_work": -7.1}}, "agreement": "The methods agree on the sign. In r²SCAN, PBEsol and RPBE it lowers the work of separation of the boundary. They span 0.13 eV, or 16% of the largest."}, "with_the_guest_left_where_that_cut_finds_it": "That cut misses the guest, which stays 3.2 Å under a face.", "notes_on_the_results": {"doubts": ["Relaxed again without the guest, the host of the lowest form on the faces ends in another form, 0.10 eV below the clean parted cell in r²SCAN. The guest's energies there count from that host. If it takes that form only once the guest has gone, they're too high by as much.", "So its faces are metastable, and the value of a guest that disturbs them is unsure by up to about 0.7 eV."]}}, "structure": {"about": "The lowest form at the boundary, relaxed in r²SCAN, in Å, from the guest outwards. The boundary is normal to z.", "cell": [[8.487, 4.875, 0.0], [0.0, 9.75, 0.0], [0.0, 0.0, 24.134]], "atoms": "H 0.00 0.00 0.00; Al -1.48 0.40 -0.70; Al 1.53 0.34 -0.62; Al 0.02 -2.18 0.72; Al 0.08 0.58 2.63; Al 0.00 2.88 0.81; Cu 2.12 1.48 1.56; Al 0.02 -2.22 -2.06; Cu -2.09 -2.13 -0.62; Cu 2.14 -2.15 -0.58; Cu -2.13 1.60 1.59; Al -2.82 -0.81 1.30; Al 2.84 -0.94 1.46; Al 0.02 2.70 -2.04; Al 0.01 0.36 -3.37; Cu 2.13 2.74 -0.56; Cu -2.08 2.77 -0.62; Cu 2.13 -0.93 -2.67; Cu -2.09 -0.91 -2.73; Al -0.84 -1.83 3.25; Cu -2.16 -3.25 1.68; Al 2.95 1.52 -2.70; Al -2.91 1.55 -2.75; Cu 2.14 -3.39 1.57; Al -4.22 1.48 0.05; Al -4.22 -0.85 -1.28; Al -1.14 3.01 3.33; Al -1.30 -4.51 -0.64; Al 2.15 -2.22 3.75; Al 2.05 2.41 3.82; Al 2.82 3.90 1.54; Al -0.02 -4.50 2.31; Cu -3.27 -1.63 3.55; Al 4.16 0.96 2.83; Al -2.14 0.43 4.63; Al -4.19 0.89 2.83; Al -2.85 -3.34 -2.71; Cu 2.14 0.27 -4.74; Cu 2.15 3.93 -2.66; Cu -2.12 0.29 -4.83; Cu -0.04 1.66 5.07; Al 1.38 5.18 -0.56; Al -4.21 -3.37 0.06; Al 0.72 -0.68 5.31; Al 1.36 -2.22 -4.75; Al -1.32 -2.18 -4.80; Al 1.34 2.66 -4.75; Al -1.32 2.67 -4.79; Al 0.03 -4.54 -3.35; Al -4.22 -1.02 -4.11; Cu 0.07 -3.24 5.03; Al 0.00 0.23 -6.17; Al 3.45 -0.65 5.37; Al -2.83 -5.64 1.27; Al -2.12 -4.35 4.37; Al -2.17 -2.01 5.92; Cu 2.05 5.09 3.75; Cu -2.10 -5.79 -2.71; Al 0.55 4.10 5.33; Cu 4.16 1.68 5.16; Cu -2.08 -4.57 -4.78; Al -2.23 3.00 5.92; Al 2.06 1.62 6.59; Al -4.22 -5.72 -1.27; Cu 2.15 5.12 -4.76; Al -0.85 0.42 7.28; Al 2.76 -1.01 -6.74; Cu 2.15 1.43 -6.92; Al -2.88 -1.08 -6.78; Al 2.89 6.37 -2.67; Cu -2.24 1.49 -7.03; Cu -0.05 -2.05 7.25; Al 3.58 4.12 5.36; Al 2.08 -3.30 6.59; Al -4.22 -3.38 -5.50; Al 0.05 -4.75 -6.18; Cu -0.08 2.82 7.29; Al -0.04 -2.20 -7.52; Cu 2.16 -3.44 -6.93; Cu -2.13 -3.41 -7.01; Cu -3.64 -6.38 3.42; Al -0.06 2.60 -7.71; Al -3.52 0.47 7.35; Al 2.86 3.77 -6.72; Al 2.05 -0.74 7.97; Al -4.23 -5.89 -4.11; Al -0.84 -4.43 7.29; Cu 1.12 -0.14 -8.54; Cu 4.17 -2.01 7.33; Al -1.31 0.10 -8.79; Cu 4.18 2.85 7.35; Al 2.05 4.13 7.97; Al -2.18 -2.10 8.73; Al -3.51 -4.42 7.34; Cu 4.16 6.56 5.15; Al -2.75 -5.85 -6.72; Cu -0.07 -0.85 9.35; Al -2.20 2.78 8.73; Al 4.24 6.42 -5.49; Al 0.70 1.59 9.37; Al 2.15 2.17 -9.25; Al 2.06 -2.65 -9.25; Cu 1.41 4.64 -8.64; Al 0.69 -3.29 9.36; Al -1.11 -4.77 -8.77; Al -2.22 -2.26 -9.62; Al 3.40 1.62 9.41; Al -4.20 -4.15 -8.27; Cu -0.06 4.03 9.37; Al -2.18 0.43 10.03; Cu 4.18 -0.81 9.42; Al -2.13 2.72 -9.89; Cu -0.01 1.47 -10.42; Al 4.18 5.34 -8.34; Al 0.67 -0.97 -10.78; Cu -0.01 -3.38 -10.46; Al 2.05 -0.90 10.79; Cu 4.17 4.06 9.41; Al 3.52 -0.79 -10.53; Al -2.18 -4.45 10.03; Cu 4.19 1.64 -10.52; Cu -0.08 0.35 11.45; Al 0.65 3.87 -10.79; Al -2.18 0.19 -11.32; Cu -4.17 -6.85 -8.36; Al -0.86 -2.13 11.43; Al 2.06 3.97 10.81; Al -0.88 2.73 11.43; Al 3.46 4.05 -10.62; Al 3.40 6.50 9.41; Al -3.53 -2.07 11.49; Cu 4.18 0.38 11.50; Al 2.05 1.62 -12.01; Cu -0.08 -4.52 11.45; Al -3.54 2.81 11.50; Al -2.17 -4.58 -11.30; Al 2.05 -3.24 -12.02; Cu 4.20 6.48 -10.52; Cu 4.18 5.27 11.49"}, "run_times": ["relaxations with the learned potential PET-MAD, which propose the guest's sites, 4 runs (96 to 138 atoms): 141 to 596 s each on 16 vCPUs (AMD EPYC, Intel Xeon).", "r²SCAN relaxation, 33 runs (96 to 139 atoms): 94 to 657 s each on 8 vCPUs (AMD EPYC, Intel Xeon).", "r²SCAN single point, with a search for lower electronic states, in the DFT code, 3 runs (96 to 97 atoms): 359 to 418 s each on 8 vCPUs (AMD EPYC).", "PBEsol stresses of the perfect crystal, for its lattice, in the DFT code (6 atoms): 51 s on 16 vCPUs (AMD EPYC).", "PBEsol single point, with a search for lower electronic states, in the DFT code, 2 runs (96 to 97 atoms): 186 to 230 s each on 8 vCPUs (AMD EPYC, Intel Xeon).", "RPBE stresses of the perfect crystal, for its lattice, in the DFT code (6 atoms): 49 s on 16 vCPUs (AMD EPYC).", "RPBE single point, with a search for lower electronic states, in the DFT code, 2 runs (96 to 97 atoms): 233 to 235 s each on 8 vCPUs (AMD EPYC).", "r²SCAN single point, with a search for lower electronic states, in the DFT code, 7 runs (138 to 139 atoms): 384 to 577 s each on 16 vCPUs (AMD EPYC).", "PBEsol single point, with a search for lower electronic states, in the DFT code, 4 runs (138 to 139 atoms): 17 to 33 s each on one H200.", "RPBE single point, with a search for lower electronic states, in the DFT code, 4 runs (138 to 139 atoms): 17 to 27 s each on one H200.", "r²SCAN single point, with a search for lower electronic states, in the DFT code, 3 runs (138 to 139 atoms): 49 to 57 s each on one H200.", "r²SCAN single point, with a search for lower electronic states, in the DFT code, 2 runs (138 to 139 atoms): 58 to 64 s each on one H100.", "PBEsol single point, with a search for lower electronic states, in the DFT code, 2 runs (138 to 139 atoms): 23 to 25 s each on one H100.", "RPBE single point, with a search for lower electronic states, in the DFT code, 2 runs (138 to 139 atoms): 28 s each on one H100."]}